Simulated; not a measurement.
{"formula": "BaTaS3", "space_group": "P6_3/mmc", "property": "plasma frequency and Fermi velocity", "method": {"name": "r²SCAN", "program": "The DFT code and BoltzTraP2 26.3.1", "known_error": "In our tests on 28 metals, its plasma frequencies missed the measured ones by 13% in the median and were mostly too high, most of all in the magnets Fe and FeSn, at 1.7 and 2.6 times the measured."}, "caution": "Some of these results are doubtful; see the notes after them.", "values": {"plasma_frequency_eV": null, "rms_fermi_velocity_1e5_m_per_s": null, "resistivity_times_mean_free_path_1e-16_ohm_m2": null}, "structure": {"cell": {"a": 6.924, "c": 5.7}, "sites": [["Ba", "2c", "1/3", "2/3", 0.25], ["Ta", "2a", 0, 0, 0], ["S", "6h", 0.8305, 0.661, 0.25]], "relaxed_in": "r²SCAN", "starting_structure": "a measured one from the Crystallography Open Database"}, "ground_state": {"method": "r²SCAN", "program": "dft", "energy_above_hull_meV_per_atom": 0, "magnetic_order": "none"}, "notes_on_the_results": {"notes": ["BoltzTraP2 interpolated the bands from 1190 irreducible k-points. The sums over the Fermi surface are at 300 K, without spin–orbit coupling. The plasma frequency is Drude's, unscreened. All electrons are taken to have one mean free path λ, which isn't calculated. Correlations that make electrons heavier are left out. The figures below failed a check, so they are only a guide, and aren't given as values.", "The plasma frequency is 1.40 eV in the ab plane and 3.86 along c, with a root mean square of 2.50. The root-mean-square velocity is 4.99 × 10⁵ m/s.", "The resistivity times λ is 86.3 × 10⁻¹⁶ Ω m² in the ab plane and 24.8 along c, with a harmonic mean of 47.2.", "These figures aren't settled: between the two densest k-meshes that were used, the lowest, the middle and the highest plasma frequency differ by 0.00, 0.00 and 0.66 eV, and their root mean square by 13%."]}, "run_times": {"this_property": ["r²SCAN single point with band energies (10 atoms, 252 k-points, bands at 40 k-points): 11 s on 4 vCPUs (AMD EPYC).", "r²SCAN single point with band energies, 8 runs (10 atoms, 252 k-points): from 4 s (bands at 98 k-points) to 51 s (bands at 1,190 k-points) on 16 vCPUs, summing to 2.4 min.", "BoltzTraP2, band interpolation and Boltzmann transport, 5 runs (10 atoms, 6 bands): from 3 s (40 irreducible k-points) to 14 s (1,190 irreducible k-points) on 4 vCPUs (Intel Xeon), summing to 29 s.", "Together these used 40 vCPU-minutes."]}}